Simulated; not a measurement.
{"material": "amorphous SiO₂", "defect": "interstitial Au", "method": "These results are calculated by density functional theory, in the hybrid HSE06 unless a key names another functional. The film is modelled by 6 periodic cells, with no surface, which were chosen from 12 for a low energy, a wide gap and few dangling bonds. First the learned potential PET-MAD-S 1.6 quenched them from the melt at about 80 K/ps, with springs to keep hot anions from pairing. r²SCAN then aged each by keeping whichever of over 100 local disturbances lowered it, and r²SCAN+rVV10 relaxed it to zero stress. Plain r²SCAN then relaxed its atoms once more. Each site is a random hollow of a cell. The film only relaxes about the defect, and isn't melted or annealed with it, so an impurity that was there during growth may be bonded otherwise. The search can move the defect by a bond or more, and to another place at each charge. Our plane-wave PAW DFT code relaxed each charge at fixed volume and spin, first in r²SCAN (500 eV) from distorted starts and from the neighbouring charges' structures, and then in HSE06 (450 eV) from the best of those, at the k-point (¼, ¼, ¼), with Γ too for the band edges. Spin–orbit coupling and zero-point motion are left out. Charged cells have Kumagai and Oba's correction, and vertical levels that of Gake et al., both in our own code, with the film's dielectric constants from perturbation theory in r²SCAN, at Γ in one to three of its cells.", "known_error": "In our tests, mostly on vacancies, H and main-group guests in oxides and nitrides, a site's thermodynamic level in HSE06 moved by 0.05 eV in VASP at the same structures (root mean square), by 0.2 in a cell four times as large, and by 0.2 with 60% more starts, which moved a mean of six sites by 0.1. Most hardly moved, and a few by 1 eV or more. Those starts moved HSE06's vertical levels by 0.4 eV, and formation energies in both HSE06 and r²SCAN by 0.2, apart from two sites in Si₃N₄. Where we compared them, HSE06's gaps of such cells lay from about 1.5 eV under measured ones (SiO₂ and AlN) to about 1 over (Nb₂O₅), so whether a level near an edge is in a real film's gap isn't settled.", "check_against_measurements": "In HSE06, eleven vertical levels in amorphous oxides were 0.9 eV from measured absorption, photoemission and detrapping energies (root mean square), which misses our bar of 0.6, though an absorption also has the attraction that these leave out. The error in a change was 1.2 eV, against 2.1 for predicting none. HSE06's thermodynamic levels in two silicate glasses failed against redox potentials in melts: under 80% of pairs were in order, and changes were worse than predicting none. A melt compensates each charge and these cells don't, and the errors follow the defect's charge, by about 1 eV for each unit.", "warnings": ["Some of these results are doubtful; see the notes after them."], "definitions": "A level is the Fermi level at which two relaxed charges are equal in energy, whatever barrier lies between them. A vertical level keeps the atoms of its first charge, and has no attraction between electron and hole. Each method's edges are its own highest filled and lowest empty levels of the same cell with nothing added. They can be tail states, and they and the film's own traps can lie on the miscoordinated atoms that a fast quench leaves. U is the level at which a charge gains an electron less that at which it loses one. It is given only at sites where every carrier is on or beside the defect, and the spin on the Au changes in both steps with no bond between anions made or broken, so its mean needn't be the difference of the mean levels. A carrier counts as spread if under about half of it lies in a sphere of 15 atoms' volume. So small a cell can't hold a shallow, hydrogen-like state. A state with no unpaired electron is spin-restricted. Each method has its own state of each charge, which is the lowest that it found, except that one with a spread carrier has to be 0.7 eV lower to count, and one with a carrier trapped elsewhere 0.5 eV. Charges that weren't tried can be lower, as the film itself can trap further carriers. A bond is any contact within 0.45 Å of the covalent radii's sum that no third atom bridges at over 80°. Formation energies have the Fermi level at the method's own valence edge, and exchange atoms with fcc Au. They leave out what the glass itself gained, where undoing the defect shows a gain. If the Au held all the change, its formal valence would be the charge. An atom's spin or share is that in its Voronoi cell.", "charges_tried": ["+2", "+1", "0", "−1"], "charges_left_out_as_too_large_for_the_cell": ["+3"], "site": "3 of 6", "place_angstrom": [0.6, 9.29, 8.59], "the_host_cells_atoms_by_number_of_bonds_in_r2scan": {"O": {"2": 72}, "Si": {"4": 36}}, "structure_before_relaxing_made_from_the_r2scan_host": {"lattice_angstrom": [[11.573, 0.278, -0.173], [0.278, 11.647, -0.398], [-0.173, -0.398, 12.012]], "positions_angstrom": {"O1": [11.55, 1.8, 0.83], "O2": [6.22, 11.76, 7.34], "O3": [9.06, 4.94, 7.55], "O4": [9.46, 1.67, 4.5], "O5": [2.82, 9.29, 10.07], "O6": [7.83, 0.16, 9.58], "O7": [5.97, 9.45, 3.18], "O8": [5.04, 8.09, 9.3], "O9": [9.36, 8.62, 0.98], "O10": [10.92, 0.62, 6.37], "O11": [7.13, 5.08, 9.16], "O12": [0.29, 8.32, 0.13], "O13": [6.18, 2.17, 6.28], "O14": [11.46, 4.52, 8.47], "O15": [6.84, 6.25, 6.73], "O16": [9.42, 6.23, 2.07], "O17": [9.95, 2.42, 8.13], "O18": [7.97, 3.73, 5.26], "O19": [4.25, 6.67, 6.3], "O20": [4.4, 7.66, 2.12], "O21": [3.64, 11.32, 11.55], "O22": [7.16, 9.54, 8.37], "O23": [1.06, 10.72, 11.32], "O24": [9.03, 8.34, 3.58], "O25": [0.81, 1.28, 8.5], "O26": [10.84, 4.31, 1.14], "O27": [2.21, 3.88, 9.85], "O28": [11.27, 8.5, 5.04], "O29": [9.69, 3.98, 3.41], "O30": [7.28, 8.12, 10.61], "O31": [9.84, 0.25, 11.17], "O32": [7.1, 7.46, 2.0], "O33": [9.38, 9.54, 9.69], "O34": [6.67, 11.41, 4.75], "O35": [1.03, 6.26, 1.43], "O36": [5.77, 2.05, 1.22], "O37": [2.91, 9.65, 0.79], "O38": [0.55, 5.64, 10.83], "O39": [10.62, 11.47, 8.32], "O40": [3.7, 2.53, 2.79], "O41": [3.81, 9.52, 7.5], "O42": [4.88, 0.26, 3.14], "O43": [10.87, 10.9, 0.81], "O44": [11.3, 9.16, 2.58], "O45": [2.97, 0.24, 9.46], "O46": [2.83, 4.79, 7.46], "O47": [3.2, 2.32, 7.94], "O48": [2.83, 7.27, -0.07], "O49": [8.33, 0.5, 6.56], "O50": [5.54, 6.06, 10.92], "O51": [5.14, 8.74, -0.09], "O52": [2.07, 9.24, 5.57], "O53": [10.55, 3.68, 5.95], "O54": [6.18, 2.53, 3.71], "O55": [4.28, 10.4, 4.9], "O56": [2.76, 7.27, 8.41], "O57": [4.34, 1.89, 10.96], "O58": [8.51, 7.28, 8.47], "O59": [1.81, 7.33, 3.75], "O60": [1.57, 6.69, 6.22], "O61": [5.64, 11.17, 9.85], "O62": [9.91, 10.68, 4.3], "O63": [0.06, 3.0, 11.02], "O64": [4.72, 4.18, 9.17], "O65": [2.75, 4.99, 2.92], "O66": [5.87, 7.0, 4.3], "O67": [11.7, 5.56, 3.37], "O68": [1.82, 3.33, 1.11], "O69": [5.49, 4.56, 5.28], "O70": [2.43, 0.01, 6.89], "O71": [6.23, 3.59, 11.29], "O72": [4.28, 4.17, 0.85], "Si73": [10.28, 3.91, 7.55], "Si74": [9.55, 11.15, 9.48], "Si75": [2.54, 10.13, 11.44], "Si76": [1.23, 6.99, 0.02], "Si77": [10.85, 9.31, 1.02], "Si78": [2.36, 0.97, 8.18], "Si79": [3.82, 8.29, 0.74], "Si80": [5.73, 7.65, 10.69], "Si81": [1.28, 7.89, 5.18], "Si82": [9.57, 0.42, 5.51], "Si83": [10.37, 9.19, 3.91], "Si84": [8.11, 8.6, 9.3], "Si85": [7.85, 5.89, 7.96], "Si86": [3.59, 8.6, 8.82], "Si87": [5.63, 6.13, 5.65], "Si88": [6.75, 11.07, 8.69], "Si89": [8.7, 7.67, 2.13], "Si90": [5.91, 4.7, 10.13], "Si91": [0.65, 4.19, 10.08], "Si92": [2.87, 6.34, 7.09], "Si93": [5.47, 10.8, 3.89], "Si94": [10.89, 1.11, 7.92], "Si95": [5.82, 7.87, 2.92], "Si96": [3.24, 10.19, 6.12], "Si97": [6.72, 0.65, 6.44], "Si98": [4.03, 0.35, 10.66], "Si99": [0.32, 3.05, 0.6], "Si100": [9.45, 3.27, 4.8], "Si101": [10.43, 5.05, 2.49], "Si102": [5.29, 3.13, 0.09], "Si103": [1.47, 5.98, 2.95], "Si104": [3.26, 3.78, 8.63], "Si105": [3.12, 3.77, 1.92], "Si106": [5.14, 1.8, 2.71], "Si107": [6.44, 3.27, 5.12], "Si108": [11.2, 0.36, 0.21], "Au109": [0.6, 9.29, 8.59]}}, "gap_in_hse06_ev": 7.48, "gap_in_r2scan_ev": 6.37, "levels": [{"charges": "+2/+1", "above_valence_edge_in_hse06_ev": -0.25, "below_conduction_edge_in_hse06_ev": 7.72, "above_valence_edge_in_r2scan_ev": -0.88, "notes_on_hse06": ["Here it lies below the valence edge, so charge +2 is at best metastable."]}, {"charges": "+1/0", "above_valence_edge_in_hse06_ev": 3.64, "below_conduction_edge_in_hse06_ev": 3.84, "above_valence_edge_in_r2scan_ev": 2.83}, {"charges": "0/−1", "above_valence_edge_in_hse06_ev": 5.17, "below_conduction_edge_in_hse06_ev": 2.31, "above_valence_edge_in_r2scan_ev": 4.01}], "vertical_levels": [{"from_charge": "+2", "to_charge": "+1", "above_valence_edge_in_hse06_ev": 1.09, "below_conduction_edge_in_hse06_ev": 6.39}, {"from_charge": "+1", "to_charge": "+2", "above_valence_edge_in_hse06_ev": -1.02, "below_conduction_edge_in_hse06_ev": 8.5, "notes_on_hse06": ["Here it lies within the valence band."]}, {"from_charge": "+1", "to_charge": "0", "above_valence_edge_in_hse06_ev": 6.07, "below_conduction_edge_in_hse06_ev": 1.41}, {"from_charge": "0", "to_charge": "+1", "above_valence_edge_in_hse06_ev": 2.45, "below_conduction_edge_in_hse06_ev": 5.03}, {"from_charge": "0", "to_charge": "−1", "above_valence_edge_in_hse06_ev": 6.53, "below_conduction_edge_in_hse06_ev": 0.95}, {"from_charge": "−1", "to_charge": "0", "above_valence_edge_in_hse06_ev": 3.61, "below_conduction_edge_in_hse06_ev": 3.87}], "u_by_charge_in_hse06_ev": {"+1": 3.88, "0": 1.53}, "states_in_hse06": [{"charge": "+2", "unpaired_electrons": 1, "carriers": "on or beside the defect", "formation_energy_in_r2scan_ev": 1.19, "correction_included_in_hse06_ev": 2.2, "bonds_of_the_added_Au": "O at 2.06, O at 2.07, O at 2.20 Å", "atoms_with_most_spin": [{"atom": "Au109", "spin": 0.63}, {"atom": "O23", "spin": 0.18, "from_the_added_atom_angstrom": 2.2, "bonds": "Si at 1.67, Si at 1.71, Au at 2.20 Å"}], "unpaired_electrons_tried_in_either_method": [1], "starts": {"HSE06": 1, "r²SCAN": 14}, "largest_force_ev_per_angstrom": 0.017, "relaxed_positions_of_atoms_that_moved_over_0.15_angstrom": {"O5": [2.61, 9.33, 9.95], "O8": [5.0, 8.29, 9.38], "O39": [10.74, 11.38, 8.38], "Au109": [0.85, 10.1, 9.18]}}, {"charge": "+1", "unpaired_electrons": 0, "carriers": "on or beside the defect", "lowest_of_the_charges_tried_at_fermi_levels": "below 3.64 eV", "formation_energy_in_r2scan_ev": 0.31, "correction_included_in_hse06_ev": 0.68, "bonds_of_the_added_Au": "O at 2.12, O at 2.13 Å", "other_minima": [{"uncorrected_energy_over_this_in_hse06_ev": 0.17, "unpaired_electrons": 0}], "unpaired_electrons_tried_in_either_method": [0, 2], "starts": {"HSE06": 2, "r²SCAN": 12}, "largest_force_ev_per_angstrom": 0.032, "relaxed_positions_of_atoms_that_moved_over_0.15_angstrom": {"O1": [11.32, 1.86, 0.9], "O5": [2.57, 9.33, 10.01], "O8": [4.98, 8.33, 9.42], "O13": [6.4, 2.2, 6.28], "O16": [9.29, 6.14, 2.18], "O18": [8.0, 3.85, 5.1], "O21": [3.76, 11.22, 11.48], "O23": [1.14, 10.88, 11.56], "O29": [9.89, 3.84, 3.37], "O31": [9.96, 0.23, 11.06], "O39": [10.7, 11.35, 8.23], "O49": [8.38, 0.36, 6.57], "O68": [1.74, 3.22, 1.19], "Au109": [0.8, 9.92, 8.99]}}, {"charge": "0", "unpaired_electrons": 1, "carriers": "on or beside the defect", "lowest_of_the_charges_tried_at_fermi_levels": "above 3.64 eV and below 5.17 eV", "formation_energy_in_r2scan_ev": 3.14, "bonds_of_the_added_Au": "none", "atoms_with_most_spin": [{"atom": "Au109", "spin": 0.73}], "unpaired_electrons_tried_in_either_method": [1], "starts": {"HSE06": 1, "r²SCAN": 21}, "largest_force_ev_per_angstrom": 0.029, "relaxed_positions_of_atoms_that_moved_over_0.15_angstrom": {"Au109": [0.0, 8.13, 8.46]}}, {"charge": "−1", "unpaired_electrons": 0, "carriers": "on or beside the defect", "lowest_of_the_charges_tried_at_fermi_levels": "above 5.17 eV", "formation_energy_in_r2scan_ev": 7.15, "correction_included_in_hse06_ev": 0.13, "bonds_of_the_added_Au": "Si at 2.45 Å", "unpaired_electrons_tried_in_either_method": [0], "starts": {"HSE06": 1, "r²SCAN": 20}, "largest_force_ev_per_angstrom": 0.018, "relaxed_positions_of_atoms_that_moved_over_0.15_angstrom": {"O5": [2.88, 9.19, 10.31], "O8": [4.88, 8.36, 9.26], "O13": [6.08, 2.13, 6.18], "O23": [1.14, 10.75, 11.54], "O30": [7.15, 8.11, 10.51], "O31": [9.98, 0.2, 11.06], "O37": [3.01, 9.66, 0.95], "O39": [10.41, 11.44, 8.18], "O41": [3.85, 9.43, 7.34], "O46": [2.8, 4.71, 7.34], "O50": [5.35, 6.12, 10.63], "O52": [2.13, 9.28, 5.28], "O55": [4.27, 10.54, 4.86], "O56": [2.96, 7.05, 8.5], "O64": [4.72, 4.07, 9.02], "O68": [1.75, 3.24, 1.23], "O71": [6.11, 3.69, 11.24], "Si75": [2.61, 10.12, 11.58], "Si80": [5.56, 7.72, 10.54], "Si86": [3.28, 8.66, 8.75], "Si90": [5.82, 4.72, 10.0], "Au109": [0.96, 9.27, 8.24]}}], "notes_on_the_results": {"warnings": ["HSE06 often shares a hole between two O in silica, as at five of our six sites of Al there, where spin resonance finds it on one."]}}